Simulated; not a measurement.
{"formula": "Sr3Ir4In4", "space_group": "I-43m", "property": "surface energy and work function", "of": {"face": "(2 1 1)", "terminations": ["2 In, with Ir at 0.23 Å beneath it as cut", "In, with SrIrIn at 0.67 Å beneath it as cut"]}, "method": {"name": "r²SCAN on a slab", "program": "dft", "known_error": "In our r²SCAN tests, work functions were 0.2 eV too low on average and up to 0.7 (37 faces of 16 crystals), and five elements' mean surface energies within 21% of measurement; compounds' are untested."}, "notes": ["The surface stress is rough: in our test on one face of a metal, it went from 0.8 to 1.9 N/m with the mesh and the thickness.", "The slab's two sides differ, so its energy and stress are their means, and any pair of numbers is in the order of the terminations.", "The slab is bare and stoichiometric. A learned potential (PET-OMat) chose its cut and starting positions, from which r²SCAN relaxed it, with its middle held. A reconstruction may have been missed, and no other thickness was tried.", "The values leave out spin–orbit coupling."], "structure": {"cell": {"a": 8.155}, "sites": [["Sr", "6b", 0, 0.5, 0.5], ["Ir", "8c", 0.1173, 0.1173, 0.1173], ["In", "8c", 0.3003, 0.3003, 0.3003]], "relaxed_in": "r²SCAN", "starting_structure": "a calculated one from the Alexandria database", "slab": {"atoms": 44, "thickness_A": 13.3, "surface_cell": {"a": 7.06, "b": 11.53, "gamma": 90.0}}}, "values": {"mean_surface_energy_J_per_m2": 1.09, "work_function_eV": [3.15, 3.54], "mean_tensile_surface_stress_averaged_over_directions_N_per_m": 1.0, "outer_atoms_move_out_from_slab_middle_A": [{"In": -0.08}, {"In": -0.33}]}, "ground_state": {"method": "r²SCAN", "program": "dft", "energy_above_hull_meV_per_atom": 38, "magnetic_order": "none"}, "notes_on_the_results": {"notes": ["The cut breaks 14.7 Sr–In (3.36 to 3.83 Å), 9.8 Ir–In (2.75 Å), 6.1 Sr–Ir (3.40 Å), 4.9 Sr–Sr (4.08 Å) and 3.7 Ir–Ir (2.70 Å) bonds per nm², for the two new faces together.", "Another cut of this face gives 1.06 J/m², as the mean of its two sides."]}, "run_times": {"this_property": ["The learned potential PET-OMat, first guess at the structure, which DFT may not use (11 atoms): 12 s on 4 vCPUs (AMD EPYC).", "The learned potential PET-OMat, screening and relaxations of candidate slabs, 3 runs (at most 112 atoms): from 57 s (1 face) to 4.8 min (8 faces) on 16 vCPUs, summing to 6.7 min.", "r²SCAN relaxation in a fixed cell, 7 runs (cell with vacuum): from 62 s (22 atoms, 36 k-points, 5 steps) to 12 min (66 atoms, 15 k-points, 7 steps) on 16 vCPUs (Intel Xeon), summing to 25 min.", "r²SCAN single point, 8 runs: from 52 s (33 atoms, 49 k-points, cell with vacuum) to 3.0 min (22 atoms, 448 k-points) on 16 vCPUs, summing to 15 min.", "r²SCAN single point, 3 runs (11 atoms): from 5.0 min (768 k-points) to 5.6 min (800 k-points) on 4 vCPUs (Intel Xeon), summing to 16 min.", "Together these used 14 vCPU-hours.", "These runs were for 7 cuts of its faces together."]}}